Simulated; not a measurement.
{"formula": "Ti2Pd2Cu2InGa", "space_group": "P-4m2", "property": "electric field gradients and quadrupole couplings", "method": {"name": "r²SCAN", "program": "our DFT code", "known_error": "In our tests on 74 crystals, 83 quadrupole couplings of various elements lay typically 10% from the measured ones, and within 25% four times in five, though small ones can be far off."}, "notes": ["The gradients are for atoms at rest. Vzz is the tensor's principal value of largest size. A coupling is the size of eQVzz/h, for the isotope's tabulated quadrupole moment Q (Stone, IAEA, INDC(NDS)-0833, 2021). A site's number counts its element's sites in the structure's order.", "Spin–orbit coupling is left out, which can move the gradients at and beside In. In our tests it moved some heavy elements' by next to nothing, and Bi's in Bi₂Se₃ by over half.", "The gradient at Pd is what is left of large parts that cancel. In our repeats of gradients over 0.3 × 10²¹ V/m² that passed our other checks, our DFT code's and VASP's sizes differed by over a quarter at 3 of 36 sites of Pd and 12 of 55 of Pt."], "caution": "Some of these results are doubtful; see the notes after them.", "values": {"sites": {"Ti1": {"Vzz_1e21_V_per_m2": 0.22, "asymmetry": 0.0, "isotope": "49Ti", "quadrupole_coupling_size_MHz": 1.3, "highest_NQR_line_MHz": 0.278}, "Ti2": {"Vzz_1e21_V_per_m2": 0.73, "asymmetry": 0.0, "isotope": "49Ti", "quadrupole_coupling_size_MHz": 4.35, "highest_NQR_line_MHz": 0.932}, "Pd": {"Vzz_1e21_V_per_m2": 2.23, "asymmetry": 0.65, "isotope": "105Pd", "quadrupole_coupling_size_MHz": 35.6, "highest_NQR_line_MHz": 9.98}, "Cu": {"Vzz_1e21_V_per_m2": -0.66, "asymmetry": 0.8, "Vzz_axis": "at right angles to c", "isotope": "63Cu", "quadrupole_coupling_size_MHz": 3.5, "highest_NQR_line_MHz": 1.93}, "In": {"Vzz_1e21_V_per_m2": 0.98, "asymmetry": 0.0, "isotope": "115In", "quadrupole_coupling_size_MHz": 18.3, "highest_NQR_line_MHz": 3.05}, "Ga": {"Vzz_1e21_V_per_m2": 1.41, "asymmetry": 0.0, "isotope": "69Ga", "quadrupole_coupling_size_MHz": 5.83, "highest_NQR_line_MHz": 2.92}}}, "structure": {"cell": {"a": 4.344, "c": 6.33}, "sites": [["Ti", "1a", 0, 0, 0], ["Ti", "1c", 0.5, 0.5, 0.5], ["Pd", "2g", 0, 0.5, 0.2667], ["Cu", "2g", 0, 0.5, 0.7336], ["In", "1b", 0.5, 0.5, 0], ["Ga", "1d", 0, 0, 0.5]], "relaxed_in": "r²SCAN", "starting_structure": "a calculated one from the Open Quantum Materials Database"}, "ground_state": {"method": "r²SCAN", "program": "our DFT code", "energy_above_hull_meV_per_atom": 27, "magnetic_order": "none"}, "notes_on_the_results": {"notes": ["By Löwdin's projections, Cu's d orbitals hold 9.72 electrons, and dxy + dx²−y² − (dxz + dyz)/2 − dz² is −0.01, with z along the axis of Vzz. These counts move charge from anions to cations, so they compare only between sites with like neighbours, and to about 0.03 electron. A positive imbalance makes Vzz more positive, but uneven p orbitals, which aren't counted, often outweigh it.", "At Ti1, Ti2, Pd, In and Ga, a coarser mesh of k-points may change the gradient by up to a quarter, or by 0.04 × 10²¹ V/m² where it is small."]}, "run_times": {"this_property": ["Our DFT code, r²SCAN single point with electric field gradients (8 atoms, 3,388 k-points): 35 s on 16 vCPUs (AMD EPYC).", "Our DFT code, r²SCAN single point with electric field gradients (8 atoms, 1,536 k-points): 69 s on 4 vCPUs (AMD EPYC).", "Our DFT code, r²SCAN single point (8 atoms, 720 k-points): 42 s on 4 vCPUs (AMD EPYC).", "Together these used 17 vCPU-minutes."]}}